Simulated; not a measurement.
{"material": "amorphous Sc₀.₈Nb₀.₂O₁.₇ on GaN", "family": "amorphous insulators on GaN and silicon carbide", "design": {"channel": "GaN", "host": "Sc", "guest": "Nb", "share": 0.2, "nitrogen": 0}, "what": "one periodic stack of amorphous Sc₀.₈Nb₀.₂O₁.₇ and GaN(0001), with two interfaces", "formula": "Ga120Nb8Sc32H18N120O77", "method": "Quenched from the melt with the learned potential PET-MAD, and partly relaxed in r²SCAN with the channel's inner planes held. The barriers use this stack's line-up, HSE06 edges for the channel, and dielectric-dependent PBE0 edges for the vibrating glass. The channel is two mirrored halves, whose backs are capped with hydrogen and face each other across a gap.", "check_against_measurements": {"summary": "Barriers for holes were compared with 18 photoemission values from three groups, mostly of simple oxides on GaN. A change of insulator within one group's values was 0.63 eV off, against 1.03 eV for predicting no change, but among the metal oxides alone it was hardly better than predicting no change. Barriers for electrons failed the same check (1.6 eV off, no better than no change), and oxynitrides, the interface's own dipole and the other properties are unchecked.", "properties": {"barrier for holes": {"bar": "missed, with an error in a change of 0.63 eV, where 0.5 was allowed and predicting no change gives 1.03", "least_change_taken_as_resolved": "0.65 eV"}}, "failed": {"barrier for electrons": "an error in a change of 1.63 eV, against a bar of 0.50 and 1.60 for predicting no change"}}, "known_limit": "Against 12 measured cases on GaN and SiC, ten of this method's conduction edges were within about 0.8 eV, as often high as low. MgO's was about 3 eV too low, and that of an oxide of Al and Ti 1.5 eV too high. So a change in the barrier for electrons between insulators was no better than predicting none.", "caveats": ["By our own rule, a cell is partly crystallised if its cations' strongest Bragg peak is over half a perfect crystal's. Glassy ones have 0.15 to 0.4 of it, and some lie between.", "The hybrid's gaps of these glasses can miss those of real films by about 2 eV either way. Silica's is 9.9 eV against a measured 8.9 (Afanas'ev and Stesmans, 2000), and MgO's barriers on GaN are 2.3 eV for holes and 0.1 for electrons, against a measured 1.2 and 2.8 (Supardan and colleagues, 2019)."], "quench_ps": 13.8, "partly_crystallised": false, "strongest_bragg_peak_of_the_cations": 0.285, "barriers_ev": {"electrons": 1.209, "holes": 1.209}, "r2scan_gap_at_one_k_point_ev": 2.254, "largest_force_left_ev_angstrom": 0.105, "structure_from_learned_potential": {"lattice_angstrom": [[9.567, 5.524, 0.0], [-9.567, 5.524, 0.0], [0.0, 0.0, 47.903]], "sites_fractional": [["Ga", 0.0017, 0.5005, 0.5852], ["Ga", 0.167, 0.8349, 0.5842], ["Ga", 0.9959, 0.997, 0.5867], ["Ga", 0.1647, 0.3303, 0.5857], ["Ga", 0.3348, 0.6627, 0.5829], ["Ga", 0.3321, 0.1657, 0.5852], ["Ga", 0.5003, 0.4965, 0.5873], ["Ga", 0.6616, 0.8313, 0.5864], ["Ga", 0.495, 0.9933, 0.5843], ["Ga", 0.6644, 0.3297, 0.5859], ["Ga", 0.8289, 0.6648, 0.5851], ["Ga", 0.8315, 0.1656, 0.5872], ["N", 0.1674, 0.6668, 0.5719], ["N", 0.3325, 0.0003, 0.5715], ["N", 0.1627, 0.1628, 0.5726], ["N", 0.3333, 0.4933, 0.572], ["N", 0.4992, 0.831, 0.5709], ["N", 0.4998, 0.3311, 0.5722], ["N", 0.6627, 0.6646, 0.5728], ["N", 0.8301, 0.9986, 0.5732], ["N", 0.6644, 0.1627, 0.5729], ["N", 0.8323, 0.498, 0.5728], ["N", 0.9963, 0.8316, 0.5721], ["N", 0.9989, 0.3325, 0.5726], ["Ga", 0.1666, 0.6667, 0.5312], ["Ga", 0.3335, 0.0004, 0.5311], ["Ga", 0.1659, 0.1659, 0.5317], ["Ga", 0.3337, 0.4983, 0.5314], ["Ga", 0.5007, 0.8334, 0.5308], ["Ga", 0.5001, 0.3334, 0.5317], ["Ga", 0.6656, 0.6663, 0.5319], ["Ga", 0.833, 0.9999, 0.5322], ["Ga", 0.6669, 0.1664, 0.5319], ["Ga", 0.8331, 0.4997, 0.5317], ["Ga", 0.9992, 0.8335, 0.5315], ["Ga", 0.9998, 0.3329, 0.5317], ["N", 0.0, 0.5, 0.5181], ["N", 0.1667, 0.8333, 0.5181], ["N", 0.0, 0.0, 0.5181], ["N", 0.1667, 0.3333, 0.5181], ["N", 0.3333, 0.6667, 0.5181], ["N", 0.3333, 0.1667, 0.5181], ["N", 0.5, 0.5, 0.5181], ["N", 0.6667, 0.8333, 0.5181], ["N", 0.5, 0.0, 0.5181], ["N", 0.6667, 0.3333, 0.5181], ["N", 0.8333, 0.6667, 0.5181], ["N", 0.8333, 0.1667, 0.5181], ["Ga", 0.0, 0.5, 0.4773], ["Ga", 0.1667, 0.8333, 0.4773], ["Ga", 0.0, 0.0, 0.4773], ["Ga", 0.1667, 0.3333, 0.4773], ["Ga", 0.3333, 0.6667, 0.4773], ["Ga", 0.3333, 0.1667, 0.4773], ["Ga", 0.5, 0.5, 0.4773], ["Ga", 0.6667, 0.8333, 0.4773], ["Ga", 0.5, 0.0, 0.4773], ["Ga", 0.6667, 0.3333, 0.4773], ["Ga", 0.8333, 0.6667, 0.4773], ["Ga", 0.8333, 0.1667, 0.4773], ["N", 0.1667, 0.6667, 0.4639], ["N", 0.3333, 1.0, 0.4639], ["N", 0.1667, 0.1667, 0.4639], ["N", 0.3333, 0.5, 0.4639], ["N", 0.5, 0.8333, 0.4639], ["N", 0.5, 0.3333, 0.4639], ["N", 0.6667, 0.6667, 0.4639], ["N", 0.8333, 1.0, 0.4639], ["N", 0.6667, 0.1667, 0.4639], ["N", 0.8333, 0.5, 0.4639], ["N", 0.0, 0.8333, 0.4639], ["N", 1.0, 0.3333, 0.4639], ["Ga", 0.1667, 0.6667, 0.4231], ["Ga", 0.3333, 1.0, 0.4231], ["Ga", 0.1667, 0.1667, 0.4231], ["Ga", 0.3333, 0.5, 0.4231], ["Ga", 0.5, 0.8333, 0.4231], ["Ga", 0.5, 0.3333, 0.4231], ["Ga", 0.6667, 0.6667, 0.4231], ["Ga", 0.8333, 1.0, 0.4231], ["Ga", 0.6667, 0.1667, 0.4231], ["Ga", 0.8333, 0.5, 0.4231], ["Ga", 0.0, 0.8333, 0.4231], ["Ga", 1.0, 0.3333, 0.4231], ["N", 0.0, 0.5, 0.4097], ["N", 0.1667, 0.8333, 0.4097], ["N", 0.0, 0.0, 0.4097], ["N", 0.1667, 0.3333, 0.4097], ["N", 0.3333, 0.6667, 0.4097], ["N", 0.3333, 0.1667, 0.4097], ["N", 0.5, 0.5, 0.4097], ["N", 0.6667, 0.8333, 0.4097], ["N", 0.5, 0.0, 0.4097], ["N", 0.6667, 0.3333, 0.4097], ["N", 0.8333, 0.6667, 0.4097], ["N", 0.8333, 0.1667, 0.4097], ["Ga", 0.0, 0.5, 0.3688], ["Ga", 0.1667, 0.8333, 0.3688], ["Ga", 0.0, 0.0, 0.3688], ["Ga", 0.1667, 0.3333, 0.3688], ["Ga", 0.3333, 0.6667, 0.3688], ["Ga", 0.3333, 0.1667, 0.3688], ["Ga", 0.5, 0.5, 0.3688], ["Ga", 0.6667, 0.8333, 0.3688], ["Ga", 0.5, 0.0, 0.3688], ["Ga", 0.6667, 0.3333, 0.3688], ["Ga", 0.8333, 0.6667, 0.3688], ["Ga", 0.8333, 0.1667, 0.3688], ["N", 0.1667, 0.6667, 0.3555], ["N", 0.3333, 1.0, 0.3555], ["N", 0.1667, 0.1667, 0.3555], ["N", 0.3333, 0.5, 0.3555], ["N", 0.5, 0.8333, 0.3555], ["N", 0.5, 0.3333, 0.3555], ["N", 0.6667, 0.6667, 0.3555], ["N", 0.8333, 1.0, 0.3555], ["N", 0.6667, 0.1667, 0.3555], ["N", 0.8333, 0.5, 0.3555], ["N", 0.0, 0.8333, 0.3555], ["N", 1.0, 0.3333, 0.3555], ["H", 0.3333, 1.0, 0.3342], ["H", 0.1667, 0.1667, 0.3342], ["H", 0.3333, 0.5, 0.3342], ["H", 0.5, 0.8333, 0.3342], ["H", 0.6667, 0.6667, 0.3342], ["H", 0.6667, 0.1667, 0.3342], ["H", 0.8333, 0.5, 0.3342], ["H", 0.0, 0.8333, 0.3342], ["H", 1.0, 0.3333, 0.3342], ["Ga", 0.9959, 0.4986, 0.0008], ["Ga", 0.1662, 0.8306, 0.0], ["Ga", 0.9987, 0.9983, 0.0002], ["Ga", 0.1637, 0.331, 0.999], ["Ga", 0.3306, 0.6645, 0.0001], ["Ga", 0.3326, 0.1737, 0.998], ["Ga", 0.4993, 0.5022, 0.9958], ["Ga", 0.6679, 0.832, 0.0008], ["Ga", 0.4985, 0.9985, 0.0067], ["Ga", 0.6654, 0.3366, 0.9987], ["Ga", 0.8349, 0.668, 0.9989], ["Ga", 0.8303, 0.1609, 0.0012], ["N", 0.1644, 0.6645, 0.0136], ["N", 0.3322, 0.0028, 0.0123], ["N", 0.1631, 0.1653, 0.0134], ["N", 0.3305, 0.4976, 0.0124], ["N", 0.4987, 0.8314, 0.0142], ["N", 0.4997, 0.3372, 0.0123], ["N", 0.667, 0.6651, 0.0128], ["N", 0.8332, 0.998, 0.0143], ["N", 0.6653, 0.1671, 0.0131], ["N", 0.8326, 0.5008, 0.0138], ["N", 0.002, 0.834, 0.0135], ["N", 0.9963, 0.3314, 0.0133], ["Ga", 0.1663, 0.6662, 0.0542], ["Ga", 0.3313, 0.0009, 0.0544], ["Ga", 0.1661, 0.1666, 0.0538], ["Ga", 0.3336, 0.4989, 0.0533], ["Ga", 0.5, 0.8314, 0.0551], ["Ga", 0.5001, 0.3348, 0.053], ["Ga", 0.6665, 0.6651, 0.0534], ["Ga", 0.8338, 0.9995, 0.0546], ["Ga", 0.6683, 0.169, 0.0547], ["Ga", 0.8333, 0.5006, 0.054], ["Ga", 0.9995, 0.833, 0.054], ["Ga", 0.0006, 0.3336, 0.054], ["N", 0.0, 0.5, 0.0676], ["N", 0.1667, 0.8333, 0.0676], ["N", 0.0, 0.0, 0.0676], ["N", 0.1667, 0.3333, 0.0676], ["N", 0.3333, 0.6667, 0.0676], ["N", 0.3333, 0.1667, 0.0676], ["N", 0.5, 0.5, 0.0676], ["N", 0.6667, 0.8333, 0.0676], ["N", 0.5, 0.0, 0.0676], ["N", 0.6667, 0.3333, 0.0676], ["N", 0.8333, 0.6667, 0.0676], ["N", 0.8333, 0.1667, 0.0676], ["Ga", 0.0, 0.5, 0.1084], ["Ga", 0.1667, 0.8333, 0.1084], ["Ga", 0.0, 0.0, 0.1084], ["Ga", 0.1667, 0.3333, 0.1084], ["Ga", 0.3333, 0.6667, 0.1084], ["Ga", 0.3333, 0.1667, 0.1084], ["Ga", 0.5, 0.5, 0.1084], ["Ga", 0.6667, 0.8333, 0.1084], ["Ga", 0.5, 0.0, 0.1084], ["Ga", 0.6667, 0.3333, 0.1084], ["Ga", 0.8333, 0.6667, 0.1084], ["Ga", 0.8333, 0.1667, 0.1084], ["N", 0.1667, 0.6667, 0.1218], ["N", 0.3333, 1.0, 0.1218], ["N", 0.1667, 0.1667, 0.1218], ["N", 0.3333, 0.5, 0.1218], ["N", 0.5, 0.8333, 0.1218], ["N", 0.5, 0.3333, 0.1218], ["N", 0.6667, 0.6667, 0.1218], ["N", 0.8333, 1.0, 0.1218], ["N", 0.6667, 0.1667, 0.1218], ["N", 0.8333, 0.5, 0.1218], ["N", 0.0, 0.8333, 0.1218], ["N", 1.0, 0.3333, 0.1218], ["Ga", 0.1667, 0.6667, 0.1627], ["Ga", 0.3333, 1.0, 0.1627], ["Ga", 0.1667, 0.1667, 0.1627], ["Ga", 0.3333, 0.5, 0.1627], ["Ga", 0.5, 0.8333, 0.1627], ["Ga", 0.5, 0.3333, 0.1627], ["Ga", 0.6667, 0.6667, 0.1627], ["Ga", 0.8333, 1.0, 0.1627], ["Ga", 0.6667, 0.1667, 0.1627], ["Ga", 0.8333, 0.5, 0.1627], ["Ga", 0.0, 0.8333, 0.1627], ["Ga", 1.0, 0.3333, 0.1627], ["N", 0.0, 0.5, 0.176], ["N", 0.1667, 0.8333, 0.176], ["N", 0.0, 0.0, 0.176], ["N", 0.1667, 0.3333, 0.176], ["N", 0.3333, 0.6667, 0.176], ["N", 0.3333, 0.1667, 0.176], ["N", 0.5, 0.5, 0.176], ["N", 0.6667, 0.8333, 0.176], ["N", 0.5, 0.0, 0.176], ["N", 0.6667, 0.3333, 0.176], ["N", 0.8333, 0.6667, 0.176], ["N", 0.8333, 0.1667, 0.176], ["Ga", 0.0, 0.5, 0.2169], ["Ga", 0.1667, 0.8333, 0.2169], ["Ga", 0.0, 0.0, 0.2169], ["Ga", 0.1667, 0.3333, 0.2169], ["Ga", 0.3333, 0.6667, 0.2169], ["Ga", 0.3333, 0.1667, 0.2169], ["Ga", 0.5, 0.5, 0.2169], ["Ga", 0.6667, 0.8333, 0.2169], ["Ga", 0.5, 0.0, 0.2169], ["Ga", 0.6667, 0.3333, 0.2169], ["Ga", 0.8333, 0.6667, 0.2169], ["Ga", 0.8333, 0.1667, 0.2169], ["N", 0.1667, 0.6667, 0.2302], ["N", 0.3333, 1.0, 0.2302], ["N", 0.1667, 0.1667, 0.2302], ["N", 0.3333, 0.5, 0.2302], ["N", 0.5, 0.8333, 0.2302], ["N", 0.5, 0.3333, 0.2302], ["N", 0.6667, 0.6667, 0.2302], ["N", 0.8333, 1.0, 0.2302], ["N", 0.6667, 0.1667, 0.2302], ["N", 0.8333, 0.5, 0.2302], ["N", 0.0, 0.8333, 0.2302], ["N", 1.0, 0.3333, 0.2302], ["H", 0.3333, 1.0, 0.2515], ["H", 0.1667, 0.1667, 0.2515], ["H", 0.3333, 0.5, 0.2515], ["H", 0.5, 0.8333, 0.2515], ["H", 0.6667, 0.6667, 0.2515], ["H", 0.6667, 0.1667, 0.2515], ["H", 0.8333, 0.5, 0.2515], ["H", 0.0, 0.8333, 0.2515], ["H", 1.0, 0.3333, 0.2515], ["O", 0.8517, 0.988, 0.676], ["Sc", 0.5513, 0.6724, 0.7604], ["O", 0.3228, 0.2438, 0.7486], ["O", 0.015, 0.5176, 0.6245], ["O", 0.9838, 0.6625, 0.858], ["O", 0.0693, 0.4115, 0.8619], ["O", 0.7001, 0.6419, 0.6761], ["Sc", 0.9135, 0.2276, 0.8813], ["O", 0.4681, 0.9607, 0.6226], ["Sc", 0.9891, 0.1662, 0.6498], ["O", 0.8746, 0.535, 0.6696], ["O", 0.6656, 0.8492, 0.9631], ["Sc", 0.6809, 0.8515, 0.8703], ["O", 0.9959, 0.8309, 0.6702], ["O", 0.1298, 0.3143, 0.9605], ["O", 0.6193, 0.3661, 0.7824], ["O", 0.7514, 0.5256, 0.9006], ["Sc", 0.5003, 0.6988, 0.94], ["O", 0.9702, 0.076, 0.7334], ["Sc", 0.1018, 0.5568, 0.7731], ["Sc", 0.4129, 0.8744, 0.759], ["O", 0.9308, 0.8171, 0.7271], ["O", 0.4936, 0.9209, 0.7213], ["Nb", 0.2496, 0.497, 0.8867], ["O", 0.9949, 0.4877, 0.9606], ["Sc", 0.7949, 0.554, 0.7672], ["Sc", 0.2055, 0.2143, 0.9336], ["O", 0.4769, 0.3664, 0.6789], ["Sc", 0.1781, 0.6518, 0.9358], ["O", 0.9842, 0.9751, 0.9609], ["O", 0.5252, 0.8148, 0.7831], ["Nb", 0.6614, 0.0018, 0.8066], ["O", 0.3213, 0.4834, 0.6698], ["O", 0.8373, 0.2973, 0.9128], ["O", 0.8313, 0.1459, 0.9623], ["O", 0.3641, 0.5766, 0.8544], ["O", 0.1591, 0.1509, 0.6729], ["O", 0.0116, 0.3445, 0.6679], ["O", 0.5084, 0.4682, 0.6255], ["O", 0.4036, 0.5305, 0.7878], ["Sc", 0.8143, 0.9572, 0.9348], ["Sc", 0.4935, 0.5649, 0.6916], ["Nb", 0.4572, 0.8077, 0.6478], ["O", 0.8675, 0.6766, 0.9612], ["O", 0.5649, 0.0759, 0.7859], ["O", 0.7697, 0.1393, 0.7158], ["Sc", 0.3951, 0.6588, 0.817], ["O", 0.0157, 0.6779, 0.7589], ["Nb", 0.0493, 0.8647, 0.9378], ["O", 0.8075, 0.0357, 0.7805], ["O", 0.3179, 0.2018, 0.9617], ["O", 0.341, 0.6656, 0.908], ["O", 0.8471, 0.1875, 0.6256], ["O", 0.8222, 0.6632, 0.6244], ["Sc", 0.8556, 0.6562, 0.6995], ["Sc", 0.0139, 0.9947, 0.7009], ["O", 0.9848, 0.9953, 0.6258], ["O", 0.1037, 0.4646, 0.9157], ["Sc", 0.9132, 0.2028, 0.75], ["Sc", 0.0345, 0.5445, 0.8373], ["O", 0.8215, 0.3222, 0.7563], ["Sc", 0.4498, 0.1916, 0.7667], ["O", 0.3538, 0.6534, 0.6208], ["O", 0.1866, 0.993, 0.7194], ["O", 0.7569, 0.1729, 0.8247], ["O", 0.1546, 0.8451, 0.6223], ["O", 0.2835, 0.3653, 0.901], ["O", 0.5501, 0.7647, 0.6779], ["Nb", 0.9601, 0.3058, 0.9409], ["O", 0.5726, 0.8591, 0.8343], ["Sc", 0.8533, 0.3488, 0.65], ["O", 0.2823, 0.7246, 0.6638], ["Sc", 0.7977, 0.8256, 0.6487], ["O", 0.0298, 0.7018, 0.9159], ["O", 0.2697, 0.6851, 0.7536], ["O", 0.9111, 0.4881, 0.8028], ["Sc", 0.8509, 0.898, 0.757], ["O", 0.3552, 0.0638, 0.6723], ["O", 0.7326, 0.692, 0.772], ["Nb", 0.6505, 0.9523, 0.7033], ["O", 0.5841, 0.9955, 0.6683], ["O", 0.9842, 0.1711, 0.9164], ["O", 0.3355, 0.6915, 0.9623], ["O", 0.6886, 0.3539, 0.9617], ["O", 0.7581, 0.5009, 0.7268], ["Sc", 0.5275, 0.1283, 0.6508], ["O", 0.68, 0.2781, 0.6759], ["Sc", 0.3316, 0.3312, 0.6475], ["Sc", 0.2894, 0.3985, 0.7574], ["O", 0.1997, 0.6238, 0.8114], ["O", 0.6441, 0.8394, 0.9105], ["O", 0.298, 0.9679, 0.7683], ["O", 0.0322, 0.9385, 0.7769], ["O", 0.3265, 0.1643, 0.6238], ["Sc", 0.6563, 0.4664, 0.6517], ["O", 0.82, 0.0438, 0.8673], ["O", 0.6782, 0.8329, 0.73], ["O", 0.4366, 0.5335, 0.731], ["O", 0.5136, 0.1889, 0.7287], ["O", 0.7619, 0.7308, 0.8613], ["Sc", 0.8177, 0.5029, 0.9394], ["O", 0.8926, 0.8374, 0.9119], ["O", 0.4997, 0.5464, 0.9594], ["O", 0.1665, 0.3304, 0.6249], ["O", 0.1698, 0.8227, 0.9611], ["O", 0.096, 0.3722, 0.7605], ["Nb", 0.1137, 0.8784, 0.7528], ["Sc", 0.1819, 0.0027, 0.6478], ["Sc", 0.1848, 0.5118, 0.6491], ["O", 0.1705, 0.02, 0.919], ["Sc", 0.7114, 0.2976, 0.7181], ["O", 0.6681, 0.3209, 0.6248], ["Sc", 0.3563, 0.1777, 0.7051], ["Sc", 0.7461, 0.2995, 0.795], ["O", 0.646, 0.8253, 0.625], ["Sc", 0.9982, 0.6843, 0.6422], ["Nb", 0.8711, 0.6895, 0.8844]]}, "structure_after_r2scan": {"lattice_angstrom": [[9.567, 5.524, 0.0], [-9.567, 5.524, 0.0], [0.0, 0.0, 47.903]], "sites_fractional": [["Ga", 0.0025, 0.5021, 0.5856], ["Ga", 0.1678, 0.8362, 0.5846], ["Ga", 0.997, 0.9987, 0.587], ["Ga", 0.1659, 0.3319, 0.5858], ["Ga", 0.3359, 0.6644, 0.5831], ["Ga", 0.3332, 0.167, 0.5854], ["Ga", 0.5015, 0.4977, 0.5873], ["Ga", 0.6631, 0.8333, 0.5861], ["Ga", 0.4963, 0.9951, 0.5845], ["Ga", 0.6657, 0.3312, 0.5861], ["Ga", 0.8297, 0.6663, 0.5852], ["Ga", 0.8326, 0.1673, 0.5875], ["N", 0.1684, 0.6683, 0.5722], ["N", 0.3334, 0.0014, 0.5717], ["N", 0.164, 0.1643, 0.5728], ["N", 0.3345, 0.4951, 0.5722], ["N", 0.5, 0.8327, 0.571], ["N", 0.501, 0.3323, 0.5723], ["N", 0.6637, 0.666, 0.5727], ["N", 0.8319, 0.0008, 0.5732], ["N", 0.6655, 0.1642, 0.5731], ["N", 0.8333, 0.4997, 0.5729], ["N", 0.9975, 0.8331, 0.5724], ["N", 0.9999, 0.3342, 0.5728], ["Ga", 0.1666, 0.6669, 0.5313], ["Ga", 0.3335, 0.0006, 0.5312], ["Ga", 0.166, 0.1661, 0.5319], ["Ga", 0.3338, 0.4985, 0.5315], ["Ga", 0.5007, 0.8337, 0.5309], ["Ga", 0.5002, 0.3334, 0.5318], ["Ga", 0.6657, 0.6664, 0.5318], ["Ga", 0.8333, 0.0004, 0.5322], ["Ga", 0.667, 0.1665, 0.532], ["Ga", 0.8332, 0.4999, 0.5318], ["Ga", 0.9994, 0.8338, 0.5317], ["Ga", 0.9999, 0.3332, 0.5319], ["N", 0.0, 0.5, 0.5181], ["N", 0.1667, 0.8333, 0.5181], ["N", 0.0, 0.0, 0.5181], ["N", 0.1667, 0.3333, 0.5181], ["N", 0.3333, 0.6667, 0.5181], ["N", 0.3333, 0.1667, 0.5181], ["N", 0.5, 0.5, 0.5181], ["N", 0.6667, 0.8333, 0.5181], ["N", 0.5, 0.0, 0.5181], ["N", 0.6667, 0.3333, 0.5181], ["N", 0.8333, 0.6667, 0.5181], ["N", 0.8333, 0.1667, 0.5181], ["Ga", 0.0, 0.5, 0.4773], ["Ga", 0.1667, 0.8333, 0.4773], ["Ga", 0.0, 0.0, 0.4773], ["Ga", 0.1667, 0.3333, 0.4773], ["Ga", 0.3333, 0.6667, 0.4773], ["Ga", 0.3333, 0.1667, 0.4773], ["Ga", 0.5, 0.5, 0.4773], ["Ga", 0.6667, 0.8333, 0.4773], ["Ga", 0.5, 0.0, 0.4773], ["Ga", 0.6667, 0.3333, 0.4773], ["Ga", 0.8333, 0.6667, 0.4773], ["Ga", 0.8333, 0.1667, 0.4773], ["N", 0.1667, 0.6667, 0.4639], ["N", 0.3333, 1.0, 0.4639], ["N", 0.1667, 0.1667, 0.4639], ["N", 0.3333, 0.5, 0.4639], ["N", 0.5, 0.8333, 0.4639], ["N", 0.5, 0.3333, 0.4639], ["N", 0.6667, 0.6667, 0.4639], ["N", 0.8333, 1.0, 0.4639], ["N", 0.6667, 0.1667, 0.4639], ["N", 0.8333, 0.5, 0.4639], ["N", 0.0, 0.8333, 0.4639], ["N", 1.0, 0.3333, 0.4639], ["Ga", 0.1667, 0.6667, 0.4231], ["Ga", 0.3333, 1.0, 0.4231], ["Ga", 0.1667, 0.1667, 0.4231], ["Ga", 0.3333, 0.5, 0.4231], ["Ga", 0.5, 0.8333, 0.4231], ["Ga", 0.5, 0.3333, 0.4231], ["Ga", 0.6667, 0.6667, 0.4231], ["Ga", 0.8333, 1.0, 0.4231], ["Ga", 0.6667, 0.1667, 0.4231], ["Ga", 0.8333, 0.5, 0.4231], ["Ga", 0.0, 0.8333, 0.4231], ["Ga", 1.0, 0.3333, 0.4231], ["N", 0.0, 0.5, 0.4097], ["N", 0.1667, 0.8333, 0.4097], ["N", 0.0, 0.0, 0.4097], ["N", 0.1667, 0.3333, 0.4097], ["N", 0.3333, 0.6667, 0.4097], ["N", 0.3333, 0.1667, 0.4097], ["N", 0.5, 0.5, 0.4097], ["N", 0.6667, 0.8333, 0.4097], ["N", 0.5, 0.0, 0.4097], ["N", 0.6667, 0.3333, 0.4097], ["N", 0.8333, 0.6667, 0.4097], ["N", 0.8333, 0.1667, 0.4097], ["Ga", 0.0, 0.5, 0.3688], ["Ga", 0.1667, 0.8333, 0.3688], ["Ga", 0.0, 0.0, 0.3688], ["Ga", 0.1667, 0.3333, 0.3688], ["Ga", 0.3333, 0.6667, 0.3688], ["Ga", 0.3333, 0.1667, 0.3688], ["Ga", 0.5, 0.5, 0.3688], ["Ga", 0.6667, 0.8333, 0.3688], ["Ga", 0.5, 0.0, 0.3688], ["Ga", 0.6667, 0.3333, 0.3688], ["Ga", 0.8333, 0.6667, 0.3688], ["Ga", 0.8333, 0.1667, 0.3688], ["N", 0.1667, 0.6667, 0.3555], ["N", 0.3333, 1.0, 0.3555], ["N", 0.1667, 0.1667, 0.3555], ["N", 0.3333, 0.5, 0.3555], ["N", 0.5, 0.8333, 0.3555], ["N", 0.5, 0.3333, 0.3555], ["N", 0.6667, 0.6667, 0.3555], ["N", 0.8333, 1.0, 0.3555], ["N", 0.6667, 0.1667, 0.3555], ["N", 0.8333, 0.5, 0.3555], ["N", 0.0, 0.8333, 0.3555], ["N", 1.0, 0.3333, 0.3555], ["H", 0.3333, 1.0, 0.3342], ["H", 0.1667, 0.1667, 0.3342], ["H", 0.3333, 0.5, 0.3342], ["H", 0.5, 0.8333, 0.3342], ["H", 0.6667, 0.6667, 0.3342], ["H", 0.6667, 0.1667, 0.3342], ["H", 0.8333, 0.5, 0.3342], ["H", 0.0, 0.8333, 0.3342], ["H", 1.0, 0.3333, 0.3342], ["Ga", 0.9982, 0.4994, 0.0007], ["Ga", 0.168, 0.8317, 0.0002], ["Ga", 0.0005, 0.9987, 0.0001], ["Ga", 0.1661, 0.3316, 0.9991], ["Ga", 0.333, 0.6658, 0.0], ["Ga", 0.3349, 0.1749, 0.9982], ["Ga", 0.5016, 0.5045, 0.996], ["Ga", 0.6703, 0.8339, 0.0004], ["Ga", 0.5004, 0.9996, 0.0064], ["Ga", 0.6674, 0.3377, 0.9986], ["Ga", 0.837, 0.6687, 0.9989], ["Ga", 0.8327, 0.1627, 0.0012], ["N", 0.1664, 0.6655, 0.0135], ["N", 0.3341, 0.0036, 0.0124], ["N", 0.1649, 0.166, 0.0134], ["N", 0.3324, 0.4988, 0.0125], ["N", 0.5011, 0.8328, 0.014], ["N", 0.5021, 0.3388, 0.0123], ["N", 0.6697, 0.6673, 0.0128], ["N", 0.8354, 0.9994, 0.0141], ["N", 0.6673, 0.1681, 0.0131], ["N", 0.8349, 0.5018, 0.0137], ["N", 0.0039, 0.8348, 0.0136], ["N", 0.9989, 0.3327, 0.0133], ["Ga", 0.1664, 0.6662, 0.0541], ["Ga", 0.3315, 0.0011, 0.0543], ["Ga", 0.1661, 0.1667, 0.0538], ["Ga", 0.3337, 0.4991, 0.0533], ["Ga", 0.5002, 0.8316, 0.0549], ["Ga", 0.5005, 0.3352, 0.053], ["Ga", 0.6669, 0.6655, 0.0533], ["Ga", 0.834, 0.9996, 0.0544], ["Ga", 0.6684, 0.1691, 0.0546], ["Ga", 0.8336, 0.5008, 0.0539], ["Ga", 0.9996, 0.8331, 0.054], ["Ga", 0.0009, 0.3339, 0.054], ["N", 0.0, 0.5, 0.0676], ["N", 0.1667, 0.8333, 0.0676], ["N", 0.0, 0.0, 0.0676], ["N", 0.1667, 0.3333, 0.0676], ["N", 0.3333, 0.6667, 0.0676], ["N", 0.3333, 0.1667, 0.0676], ["N", 0.5, 0.5, 0.0676], ["N", 0.6667, 0.8333, 0.0676], ["N", 0.5, 0.0, 0.0676], ["N", 0.6667, 0.3333, 0.0676], ["N", 0.8333, 0.6667, 0.0676], ["N", 0.8333, 0.1667, 0.0676], ["Ga", 0.0, 0.5, 0.1084], ["Ga", 0.1667, 0.8333, 0.1084], ["Ga", 0.0, 0.0, 0.1084], ["Ga", 0.1667, 0.3333, 0.1084], ["Ga", 0.3333, 0.6667, 0.1084], ["Ga", 0.3333, 0.1667, 0.1084], ["Ga", 0.5, 0.5, 0.1084], ["Ga", 0.6667, 0.8333, 0.1084], ["Ga", 0.5, 0.0, 0.1084], ["Ga", 0.6667, 0.3333, 0.1084], ["Ga", 0.8333, 0.6667, 0.1084], ["Ga", 0.8333, 0.1667, 0.1084], ["N", 0.1667, 0.6667, 0.1218], ["N", 0.3333, 1.0, 0.1218], ["N", 0.1667, 0.1667, 0.1218], ["N", 0.3333, 0.5, 0.1218], ["N", 0.5, 0.8333, 0.1218], ["N", 0.5, 0.3333, 0.1218], ["N", 0.6667, 0.6667, 0.1218], ["N", 0.8333, 1.0, 0.1218], ["N", 0.6667, 0.1667, 0.1218], ["N", 0.8333, 0.5, 0.1218], ["N", 0.0, 0.8333, 0.1218], ["N", 1.0, 0.3333, 0.1218], ["Ga", 0.1667, 0.6667, 0.1627], ["Ga", 0.3333, 1.0, 0.1627], ["Ga", 0.1667, 0.1667, 0.1627], ["Ga", 0.3333, 0.5, 0.1627], ["Ga", 0.5, 0.8333, 0.1627], ["Ga", 0.5, 0.3333, 0.1627], ["Ga", 0.6667, 0.6667, 0.1627], ["Ga", 0.8333, 1.0, 0.1627], ["Ga", 0.6667, 0.1667, 0.1627], ["Ga", 0.8333, 0.5, 0.1627], ["Ga", 0.0, 0.8333, 0.1627], ["Ga", 1.0, 0.3333, 0.1627], ["N", 0.0, 0.5, 0.176], ["N", 0.1667, 0.8333, 0.176], ["N", 0.0, 0.0, 0.176], ["N", 0.1667, 0.3333, 0.176], ["N", 0.3333, 0.6667, 0.176], ["N", 0.3333, 0.1667, 0.176], ["N", 0.5, 0.5, 0.176], ["N", 0.6667, 0.8333, 0.176], ["N", 0.5, 0.0, 0.176], ["N", 0.6667, 0.3333, 0.176], ["N", 0.8333, 0.6667, 0.176], ["N", 0.8333, 0.1667, 0.176], ["Ga", 0.0, 0.5, 0.2169], ["Ga", 0.1667, 0.8333, 0.2169], ["Ga", 0.0, 0.0, 0.2169], ["Ga", 0.1667, 0.3333, 0.2169], ["Ga", 0.3333, 0.6667, 0.2169], ["Ga", 0.3333, 0.1667, 0.2169], ["Ga", 0.5, 0.5, 0.2169], ["Ga", 0.6667, 0.8333, 0.2169], ["Ga", 0.5, 0.0, 0.2169], ["Ga", 0.6667, 0.3333, 0.2169], ["Ga", 0.8333, 0.6667, 0.2169], ["Ga", 0.8333, 0.1667, 0.2169], ["N", 0.1667, 0.6667, 0.2302], ["N", 0.3333, 1.0, 0.2302], ["N", 0.1667, 0.1667, 0.2302], ["N", 0.3333, 0.5, 0.2302], ["N", 0.5, 0.8333, 0.2302], ["N", 0.5, 0.3333, 0.2302], ["N", 0.6667, 0.6667, 0.2302], ["N", 0.8333, 1.0, 0.2302], ["N", 0.6667, 0.1667, 0.2302], ["N", 0.8333, 0.5, 0.2302], ["N", 0.0, 0.8333, 0.2302], ["N", 1.0, 0.3333, 0.2302], ["H", 0.3333, 1.0, 0.2515], ["H", 0.1667, 0.1667, 0.2515], ["H", 0.3333, 0.5, 0.2515], ["H", 0.5, 0.8333, 0.2515], ["H", 0.6667, 0.6667, 0.2515], ["H", 0.6667, 0.1667, 0.2515], ["H", 0.8333, 0.5, 0.2515], ["H", 0.0, 0.8333, 0.2515], ["H", 1.0, 0.3333, 0.2515], ["O", 0.8539, 0.9962, 0.6763], ["Sc", 0.5459, 0.7305, 0.754], ["O", 0.3454, 0.287, 0.744], ["O", 0.0151, 0.521, 0.6249], ["O", 0.9885, 0.6579, 0.8589], ["O", 0.0811, 0.4108, 0.8628], ["O", 0.7056, 0.6471, 0.6754], ["Sc", 0.9249, 0.2282, 0.8817], ["O", 0.4751, 0.9678, 0.623], ["Sc", 0.9926, 0.1712, 0.65], ["O", 0.88, 0.5399, 0.6706], ["O", 0.6704, 0.8539, 0.9627], ["Sc", 0.6861, 0.8539, 0.8691], ["O", 0.9966, 0.8358, 0.6707], ["O", 0.1369, 0.3144, 0.9607], ["O", 0.6241, 0.391, 0.7841], ["O", 0.7543, 0.5262, 0.9008], ["Sc", 0.506, 0.7028, 0.9398], ["O", 0.9825, 0.0924, 0.7345], ["Sc", 0.0854, 0.5733, 0.7747], ["Sc", 0.4222, 0.9403, 0.7574], ["O", 0.942, 0.8207, 0.7286], ["O", 0.5122, 0.8923, 0.726], ["Nb", 0.2611, 0.5027, 0.8864], ["O", 0.0001, 0.4883, 0.9607], ["Sc", 0.7615, 0.5741, 0.7647], ["Sc", 0.2146, 0.2173, 0.9333], ["O", 0.4798, 0.3708, 0.6787], ["Sc", 0.1839, 0.6536, 0.9356], ["O", 0.9869, 0.9739, 0.9611], ["O", 0.4979, 0.8429, 0.7824], ["Nb", 0.6578, 0.0134, 0.805], ["O", 0.3249, 0.4874, 0.6692], ["O", 0.8474, 0.2987, 0.9126], ["O", 0.8376, 0.1527, 0.9625], ["O", 0.364, 0.5895, 0.8532], ["O", 0.1614, 0.1546, 0.6733], ["O", 0.0156, 0.3494, 0.6681], ["O", 0.5104, 0.4713, 0.6255], ["O", 0.4034, 0.5666, 0.7826], ["Sc", 0.8191, 0.9577, 0.9338], ["Sc", 0.4993, 0.5713, 0.6902], ["Nb", 0.4619, 0.8132, 0.6477], ["O", 0.8705, 0.6755, 0.9613], ["O", 0.5696, 0.1047, 0.7846], ["O", 0.7709, 0.1468, 0.7156], ["Sc", 0.4004, 0.6793, 0.8151], ["O", 0.9709, 0.6642, 0.7648], ["Nb", 0.0523, 0.8645, 0.9378], ["O", 0.8041, 0.0471, 0.779], ["O", 0.3227, 0.2012, 0.9618], ["O", 0.3476, 0.6709, 0.908], ["O", 0.8495, 0.1912, 0.6259], ["O", 0.8238, 0.6667, 0.6245], ["Sc", 0.858, 0.6612, 0.6998], ["Sc", 0.0178, 0.9996, 0.7025], ["O", 0.9869, 0.9992, 0.6262], ["O", 0.1151, 0.4656, 0.9162], ["Sc", 0.9206, 0.2213, 0.7488], ["Sc", 0.056, 0.5499, 0.8386], ["O", 0.8161, 0.3278, 0.7559], ["Sc", 0.4473, 0.2222, 0.7678], ["O", 0.3546, 0.6576, 0.6209], ["O", 0.1901, 0.0034, 0.7214], ["O", 0.743, 0.176, 0.825], ["O", 0.1565, 0.8478, 0.6228], ["O", 0.2981, 0.3723, 0.9005], ["O", 0.5636, 0.7727, 0.676], ["Nb", 0.9693, 0.3084, 0.941], ["O", 0.5851, 0.8665, 0.8321], ["Sc", 0.8559, 0.3527, 0.6505], ["O", 0.2899, 0.7291, 0.6647], ["Sc", 0.7971, 0.829, 0.6491], ["O", 0.033, 0.7002, 0.9163], ["O", 0.2252, 0.772, 0.754], ["O", 0.9352, 0.4671, 0.806], ["Sc", 0.8653, 0.9133, 0.759], ["O", 0.3547, 0.0663, 0.6729], ["O", 0.7082, 0.7188, 0.771], ["Nb", 0.6675, 0.9602, 0.7022], ["O", 0.5762, 0.9975, 0.6704], ["O", 0.9925, 0.1707, 0.9168], ["O", 0.3398, 0.6932, 0.9623], ["O", 0.6931, 0.3543, 0.9617], ["O", 0.7343, 0.5023, 0.7253], ["Sc", 0.527, 0.1328, 0.6514], ["O", 0.6802, 0.2833, 0.6764], ["Sc", 0.3335, 0.3335, 0.6475], ["Sc", 0.2953, 0.4321, 0.7533], ["O", 0.2073, 0.6463, 0.8099], ["O", 0.6506, 0.8402, 0.9096], ["O", 0.2994, 0.0189, 0.7714], ["O", 0.0288, 0.9268, 0.7795], ["O", 0.3287, 0.1662, 0.6241], ["Sc", 0.6579, 0.469, 0.6519], ["O", 0.8267, 0.0454, 0.8674], ["O", 0.7158, 0.8484, 0.7251], ["O", 0.431, 0.5767, 0.7275], ["O", 0.5054, 0.1741, 0.731], ["O", 0.7684, 0.7325, 0.8612], ["Sc", 0.8223, 0.5028, 0.9392], ["O", 0.897, 0.8364, 0.9119], ["O", 0.5033, 0.5502, 0.9597], ["O", 0.1688, 0.3339, 0.625], ["O", 0.1721, 0.8232, 0.9615], ["O", 0.1012, 0.406, 0.7566], ["Nb", 0.1177, 0.8736, 0.7543], ["Sc", 0.1822, 0.0056, 0.6483], ["Sc", 0.1887, 0.5172, 0.6492], ["O", 0.1743, 0.0204, 0.9192], ["Sc", 0.7034, 0.3001, 0.7191], ["O", 0.6717, 0.3249, 0.625], ["Sc", 0.3554, 0.1812, 0.706], ["Sc", 0.7467, 0.3138, 0.7951], ["O", 0.6497, 0.8312, 0.6245], ["Sc", 0.9981, 0.688, 0.6425], ["Nb", 0.8754, 0.6886, 0.8841]]}, "definitions": "The barrier for holes is the channel's valence edge less the insulator's, and that for electrons is the insulator's conduction edge less the channel's. By our own rule, the glass's valence edge passes over one filled level for every 20 anions, which in oxides usually puts it 0.2 to 0.7 eV under the highest, and with nitrogen can put it further. Its conduction edge passes over up to as many empty levels that are spread over fewer than ten atoms.", "run_times": ["r²SCAN and HSE06 on the channel's crystal (4 atoms): 11 s on 16 vCPUs (Intel Xeon).", "melt, quench and vibrations of the glass with PET-MAD, 6 runs (108 atoms): 2,754 to 2,903 s each on 4 vCPUs (AMD EPYC).", "r²SCAN relaxation of the glass in the DFT code, 6 runs (108 atoms): 147 to 1,071 s each on 16 vCPUs (AMD EPYC, Intel Xeon).", "levels of the glass in the DFT code, once with HSE06 and twice with dielectric-dependent PBE0, 6 runs (108 atoms): 247 to 573 s each on 16 vCPUs (AMD EPYC, Intel Xeon).", "melt and quench of the insulator on the channel with PET-MAD, 10 runs (285 atoms): 665 to 1,555 s each on 16 vCPUs (AMD EPYC, Intel Xeon).", "r²SCAN relaxation of the stack in the DFT code, 10 runs (375 atoms): 385 to 1,239 s each on 16 vCPUs (AMD EPYC, Intel Xeon)."]}